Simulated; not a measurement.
{"formula": "La5Si2As2", "space_group": "Cmce", "property": "orbital make-up of the electronic states", "method": {"name": "r²SCAN+rVV10, with Löwdin's projections of the states", "program": "our DFT code", "known_error": "In our tests on 61 crystals, our DFT code and VASP agreed within 0.05 eV on a centre and 1 point on a share nine times in ten, but another choice of orbitals often changes a share by 10 to 60% of itself, and typically moves a centre by 0.1 eV, or by 0.3 for an early metal's d and 0.7 for a metal's p."}, "notes": ["Our DFT code projects the states on free atoms' orbitals, made orthogonal by Löwdin's method, and our own script averages over energy, so counts and shares are approximate.", "A shell's centre is the mean energy of the middle 80% of its filled states, over all its element's atoms, and its marks are the means around their 10% and 90% points. Its count includes its share of the bonds, so a formally empty shell has one too.", "Energies are from the Fermi level, and states are counted down to −12 eV, or −17 for La 5d, Si 3p, As 4s and As 4p. A shell may have gaps between its marks, so its centre is a mean and needn't be a level. Weight in a distant band can pull a mark far out, and the centre too.", "Densities of states are of both spins, and are converged to about 5%, except beside narrow peaks and in dips. Those at the Fermi level are averaged over about 0.1 eV, so beside a steep edge they take in its tail.", "The rest of the states lies in shells that aren't named, such as most elements' outer s, or in no orbital, as between the atoms. Most metals' empty p shells aren't projected on, so their neighbours' counts and shares take in part of that weight.", "The d shell of La is wide enough to take in part of the neighbours' states, so its weight in the filled states and at the Fermi level can be too high.", "The f shell of La is empty in the free atom, so its count is mixed in from other states, and its weight in the filled states and at the Fermi level depends much on the projection."], "caution": "The crystal's structure or ground state is in some doubt; see the notes after the results.", "values": {"filled_shells": {"La 5d": {"electrons_per_atom": 2.1, "centre_eV": null, "lower_mark_eV": null, "upper_mark_eV": -0.2}, "La 4f": {"electrons_per_atom": 0.2, "centre_eV": -1.74, "lower_mark_eV": -4.5, "upper_mark_eV": -0.2}, "Si 3p": {"electrons_per_atom": 2.9, "centre_eV": -2.02, "lower_mark_eV": -4.0, "upper_mark_eV": -1.0}, "As 4s": {"electrons_per_atom": 1.5, "centre_eV": -10.54, "lower_mark_eV": -10.8, "upper_mark_eV": -10.3}, "As 4p": {"electrons_per_atom": 3.7, "centre_eV": -2.64, "lower_mark_eV": -3.5, "upper_mark_eV": -1.7}}, "states_at_the_fermi_level_per_eV_per_atom": 0.74, "mean_states_per_eV_per_atom_in_ranges_from_the_fermi_level": {"−1.5 to 0 eV": 0.5, "−0.3 to 0 eV": 0.74, "0 to 0.3 eV": 0.74, "0 to 1.5 eV": 0.87}, "shares_at_the_fermi_level_percent": {"La 5d": 81, "La 4f": 6, "Si 3p": 5, "As 4p": 2, "the rest": 5}, "states_at_the_fermi_level_per_eV_per_atom_of_its_element": {"La 5d": 1.08, "La 4f": 0.081, "Si 3p": 0.18, "As 4s": 0.012, "As 4p": 0.083}}, "structure": {"cell": {"a": 15.324, "b": 8.023, "c": 8.106}, "sites": [["La", "4a", 0, 0, 0], ["La", "16g", 0.1388, 0.1767, 0.3285], ["Si", "8f", 0, 0.1107, 0.611], ["As", "8d", 0.203, 0, 0]], "relaxed_in": "r²SCAN+rVV10", "starting_structure": "a calculated one from the Alexandria database"}, "ground_state": {"method": "r²SCAN+rVV10", "program": "our DFT code", "energy_above_hull_meV_per_atom": 13, "magnetic_order": "ferromagnetic"}, "notes_on_the_results": {"notes": ["Part of La 5d lies far down, among the s bands, which pull its lower mark down to −6.7 eV, and can pull its centre too, which comes out at −2.13 eV, so neither is given as a value.", "Within 1.5 eV of the Fermi level the density of states, per eV and atom and averaged over about 0.1 eV, is highest (1.49) at the upper end of that range. Within 1.5 eV of the Fermi level it is lowest (0.10) at −0.65 eV.", "The remaining notes are on the crystal's structure and ground state.", "DFT often gives a metal weak moments that the real one lacks, so this one's may not be real."]}, "run_times": {"this_property": ["Our DFT code, r²SCAN+rVV10 single point with density of states, 2 runs (18 atoms, 800-point k-mesh for the density of states, spin-polarised): 3.5 min (5×5×5 k-mesh) and 5.2 min (448 k-points) on 16 vCPUs (AMD EPYC)."]}}